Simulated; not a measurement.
{"formula": "Bi3SbTe6", "space_group": "R-3m", "property": "large polarons", "method": {"name": "r²SCAN+rVV10, by Fröhlich's model and Feynman's solution of it, from the band masses, the Born charges and the vibrations at Γ, with the response to a field in r²SCAN", "program": "dft", "known_error": "In our tests on six simple semiconductors and halides, the electrons' coupling lay within 20% of the value that follows from measurements in five (listed by Devreese, arXiv:cond-mat/0004497) and was half of it in CuCl (whose measured phonon we took from memory), and holes, edges of d or f bands and compounds of Pb, Bi or Po weren't tested."}, "notes": ["Spin–orbit coupling is left out. Where the edge is made of the p, d or f levels of Bi or Sb or Te, it can change a mass severalfold, and the other values change with the mass.", "Masses are in electron masses, at the polar phonons' energy from each band edge, and α is the Fröhlich coupling. The model leaves out short-range forces, which can trap a carrier whatever its α.", "Here k is in the reciprocal vectors of the cell that is given.", "The remaining notes are on the crystal's structure and ground state.", "The ground state's band edges weren't searched for again with spin–orbit coupling, so its gap with that may be too wide. The ground state's two gaps alone don't show whether spin–orbit coupling has inverted the bands.", "Without spin–orbit coupling, the gap in r²SCAN+rVV10 of a compound of Pb, Bi or Po can be far wider than the real one, as it is in PbTe and Bi₂Te₃.", "With spin–orbit coupling a gap in r²SCAN+rVV10 is usually too narrow, unless the bands are inverted, so it needn't be nearer the real one than the gap without."], "caution": "Some of these results are doubtful; see the notes after them.", "structure": {"cell": {"a": 8.737, "c": 31.327}, "sites": [["Bi", "18h", 0.1659, 0.8341, 0.7316], ["Sb", "6c", 0, 0, 0.3972], ["Te", "3a", 0, 0, 0], ["Te", "6c", 0, 0, 0.2126], ["Te", "9e", 0.5, 0, 0], ["Te", "18h", 0.162, 0.838, 0.5481]], "relaxed_in": "r²SCAN+rVV10", "starting_structure": "an ordered model of a disordered alloy, made by putting other elements into a structure from the Materials Project or the Crystallography Open Database and relaxing it with the learned potential PET-OMat"}, "values": {"electron_frohlich_coupling": 0.28, "electron_polaron_binding_meV": 4.1, "electron_polaron_mass_m_e": 0.13, "hole_frohlich_coupling": 0.304, "hole_polaron_binding_meV": 4.4, "hole_polaron_mass_m_e": 0.16, "mean_longitudinal_polar_phonon_meV": 15}, "ground_state": {"method": "r²SCAN+rVV10", "program": "dft", "energy_above_hull_meV_per_atom": 0, "magnetic_order": "none"}, "notes_on_the_results": {"notes": ["ε∞ is 26.61 and ε₀ is 88.6, and 1/ε∞ − 1/ε₀, as a mean over directions, is 0.0249. The longitudinal polar modes that screen most lie between 11 and 18 meV.", "Electrons, at Γ: the conductivity mass is 0.12, and α uses ⟨√m⟩² = 0.14. Summed over the polar modes, α is 0.28, and with a mean phonon of 14 meV the length √(ħ/2mω) is 43.9 Å. The polaron is bound by 4.1 meV, and its mass is 0.13. With the band's anisotropy, the coupling is taken to add to the polaron's mass as α = 0.32 would in a round band. By direction and band, the masses run from about 0.091 to 0.38 or more, so one mass stands for them only roughly. Another valley at a point near k = (0.19, 0, 1.11), 0.11 eV further from the gap, is left out.", "Holes, at Γ: the conductivity mass is 0.15, and α uses ⟨√m⟩² = 0.16. Summed over the polar modes, α is 0.30, and with a mean phonon of 14 meV the length √(ħ/2mω) is 40.6 Å. The polaron is bound by 4.4 meV, and its mass is 0.16. Another valley at a point near k = (0.17, 0, 1.06), 0.14 eV further from the gap, is left out.", "With so narrow a calculated gap, ε∞ and a light band's mass can be far off, and the polarons' values with them.", "Spin–orbit coupling more than halves the gap in r²SCAN+rVV10, so these values, which leave it out, may be far off."]}, "run_times": {"this_property": ["r²SCAN+rVV10 finite-difference Γ-point phonons with their ground state (20 atoms, 108 k-points): 9.2 min on 16 vCPUs (AMD EPYC).", "r²SCAN DFPT permittivity and Born charges with their ground state (20 atoms, 108 k-points, 108-point k-mesh for the density and further k-points of its own for the field's response): 6.7 min on 16 vCPUs (AMD EPYC).", "r²SCAN+rVV10 single point with band energies, 4 runs (20 atoms, 36 k-points): from 10 s (bands at 11 k-points) to 22 s (bands at 56 k-points) on 16 vCPUs (AMD EPYC), summing to 54 s.", "r²SCAN+rVV10 single point with band energies, 3 runs (20 atoms, 36 k-points, bands at 1 k-point): 16 to 20 s each on 4 vCPUs (AMD EPYC), summing to 55 s.", "Together these used 4.5 vCPU-hours."]}}